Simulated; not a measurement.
{"formula": "ScRuIn5", "space_group": "P4/mmm", "property": "electric field gradients and quadrupole couplings", "method": {"name": "r²SCAN", "program": "dft", "known_error": "In our tests on 74 crystals, 83 quadrupole couplings of various elements lay typically 10% from the measured ones, and within 25% four times in five, though small ones can be far off."}, "notes": ["The gradients are for atoms at rest. Vzz is the tensor's principal value of largest size. A coupling is the size of eQVzz/h, for the isotope's tabulated quadrupole moment Q (Stone, IAEA, INDC(NDS)-0833, 2021). A site's number counts its element's sites in the structure's order.", "Spin–orbit coupling is left out, which can move the gradients at and beside In. In our tests it moved some heavy elements' by next to nothing, and Bi's in Bi₂Se₃ by over half."], "caution": "Some of these results are doubtful; see the notes after them.", "structure": {"cell": {"a": 4.563, "c": 7.348}, "sites": [["Sc", "1a", 0, 0, 0], ["Ru", "1b", 0, 0, 0.5], ["In", "1c", 0.5, 0.5, 0], ["In", "4i", 0, 0.5, 0.2969]], "relaxed_in": "r²SCAN", "starting_structure": "a calculated one from the Alexandria database"}, "values": {"sites": {"Sc": {"Vzz_1e21_V_per_m2": -0.81, "asymmetry": 0.0, "isotope": "45Sc", "quadrupole_coupling_size_MHz": 4.3, "highest_NQR_line_MHz": 0.922}, "Ru": {"Vzz_1e21_V_per_m2": 1.98, "asymmetry": 0.0, "isotope": "101Ru", "quadrupole_coupling_size_MHz": 22.0, "highest_NQR_line_MHz": 6.6}, "In1": {"Vzz_1e21_V_per_m2": 6.19, "asymmetry": 0.0, "Vzz_axis": "along c", "isotope": "115In", "quadrupole_coupling_size_MHz": 115, "highest_NQR_line_MHz": 19.2}, "In2": {"Vzz_1e21_V_per_m2": 19.3, "asymmetry": 0.66, "Vzz_axis": "at right angles to c", "isotope": "115In", "quadrupole_coupling_size_MHz": 360, "highest_NQR_line_MHz": 57.9}}}, "ground_state": {"method": "r²SCAN", "program": "dft", "energy_above_hull_meV_per_atom": 24, "magnetic_order": "none"}, "notes_on_the_results": {"notes": ["By Löwdin's projections, In1's p orbital along the axis of Vzz holds 0.67 electrons, and the two across it 0.78 each on average; In2's p orbital along the axis of Vzz holds 0.53 electrons, and the two across it 0.75 each on average. These counts move charge from anions to cations, so they compare only between sites with like neighbours, and to about 0.03 electron. In our tests such counts followed large changes of a gradient, but not always those of about 10%.", "At Sc and Ru, a coarser mesh of k-points may change the gradient by up to a quarter, or by 0.04 × 10²¹ V/m² where it is small."]}, "run_times": {"this_property": ["r²SCAN single point with electric field gradients (7 atoms, 2,592 k-points): 11 s on 16 vCPUs (AMD EPYC).", "r²SCAN single point with electric field gradients (7 atoms, 1,210 k-points): 22 s on 4 vCPUs (AMD EPYC).", "r²SCAN single point (7 atoms, 576 k-points): 18 s on 4 vCPUs (AMD EPYC).", "Together these used 5.6 vCPU-minutes."]}}